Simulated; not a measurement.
{"formula": "CrPuO6", "space_group": "C2", "property": "band gap", "method": {"name": "HSE06, without phonons or spin–orbit coupling", "program": "dft", "known_error": "We have no test on such magnets, and in our tests on four magnetic dioxides of actinides HSE06 missed the measured gap by 0.3 eV on average."}, "notes": ["The least direct gap is taken within one spin.", "Spin–orbit coupling, which is left out, splits a partly filled f shell, and may change this gap markedly.", "Coordinates of k are in the reciprocal axes of the conventional cell.", "The remaining notes are on the crystal's structure and ground state.", "A partly filled 5f shell has several states in r²SCAN, and a calculation can end in one that is up to 0.1 eV per atom above the lowest, with another gap and another ranking of the magnetic orders.", "r²SCAN puts the filled 5f levels of plutonium too high and the empty ones too low, so the real gap may be much wider than r²SCAN's, as it was by 1.5 to 2 eV in our tests of three dioxides.", "r²SCAN+rVV10 can choose the wrong magnetic order, or give one to a crystal that really has none."], "caution": "The crystal's structure or ground state is in some doubt; see the notes after the results.", "values": {"band_gap_eV": 2.96, "gap_type": "indirect", "valence_top_at": "zone-boundary point k = (0.5, 0.5, −0.5)", "conduction_bottom_at": "zone-boundary point k = (0, 0, 0.5)", "least_direct_gap_eV": 3.09, "least_direct_gap_at": "Γ", "band_gap_with_spin_orbit_eV": null}, "structure": {"cell": {"a": 4.42, "b": 11.696, "c": 4.233, "beta": 95.34}, "sites": [["Cr", "2a", 0, 0, 0], ["Pu", "2a", 0, 0.7381, 0], ["O", "4c", 0.1981, 0.9094, 0.2296], ["O", "4c", 0.2265, 0.0805, 0.805], ["O", "4c", 0.2595, 0.7402, 0.714]], "relaxed_in": "r²SCAN+rVV10", "starting_structure": "a calculated one from the Alexandria database"}, "ground_state": {"method": "r²SCAN+rVV10", "program": "dft", "energy_above_hull_meV_per_atom": 42, "band_gap_eV": 1.41, "band_gap_with_spin_orbit_eV": 1.36, "magnetic_order": "ferromagnetic", "kind_of_order_is_decided_in_this_method": false}, "notes_on_the_results": {"notes": ["Both edges belong to the majority spin.", "HSE06 with spin–orbit coupling isn't set up here for magnets. The change that the coupling makes in r²SCAN+rVV10 would leave a gap of 2.91 eV, but what it does to this partly filled shell there needn't hold in HSE06.", "The remaining notes are on the crystal's structure and ground state.", "The crystal lies 42 meV per atom above another structure of this formula, one from our own calculations in space group P-1.", "The ground state's moments on plutonium are the spins alone, without the orbital moments that spin–orbit coupling brings. The real moments on plutonium, and their order, may be quite different, or they may vanish.", "The magnetic order is undecided, since the lowest states are too close to rank with confidence."]}, "run_times": {"this_property": ["HSE06 single point with band energies, 2 runs (8 atoms, 60 k-points, bands at 5 k-points, spin-polarised): 86 s to 2.8 min each on 16 vCPUs.", "PBEsol+U single point, 3 runs (8 atoms, 24 k-points, spin-polarised): 10 to 31 s each on 4 vCPUs (Intel Xeon), summing to 57 s.", "PBEsol+U search for the lowest filling of the orbitals (8 atoms, 24 k-points, spin-polarised, light settings): 88 s on 4 vCPUs (Intel Xeon).", "Together these used 77 vCPU-minutes."]}}